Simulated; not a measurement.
{"material": "amorphous ZnSnO₃", "defect": "N in place of O", "method": "These results are calculated by density functional theory, in the hybrid HSE06 unless a key names another functional. The film is modelled by 6 periodic cells, with no surface, which were chosen from 8 for a low energy and a wide gap. First the learned potential PET-MAD-S 1.6 quenched them from the melt at about 60 K/ps, with springs to keep hot anions from pairing. r²SCAN then aged each by keeping whichever of over 100 local disturbances lowered it, and r²SCAN+rVV10 relaxed it to zero stress. Plain r²SCAN then relaxed its atoms once more. Each site is a random O atom of a cell. The film only relaxes about the defect, and isn't melted or annealed with it, so an impurity that was there during growth may be bonded otherwise. Our plane-wave PAW DFT code relaxed each charge at fixed volume and spin, first in r²SCAN (500 eV) from distorted starts and from the neighbouring charges' structures, and then in HSE06 (450 eV) from the best of those, at the k-point (¼, ¼, ¼), with Γ too for the band edges. Spin–orbit coupling and zero-point motion are left out. Charged cells have Kumagai and Oba's correction, and vertical levels that of Gake et al., both in our own code, with the film's dielectric constants from perturbation theory in r²SCAN, at Γ in one to three of its cells.", "known_error": "In our tests, mostly on vacancies, H and main-group guests in oxides and nitrides, a site's thermodynamic level in HSE06 moved by 0.05 eV in VASP at the same structures (root mean square), by 0.2 in a cell four times as large, and by 0.2 with 60% more starts, which moved a mean of six sites by 0.1. Most hardly moved, and a few by 1 eV or more. Those starts moved HSE06's vertical levels by 0.4 eV, and formation energies in both HSE06 and r²SCAN by 0.2, apart from two sites in Si₃N₄. Where we compared them, HSE06's gaps of such cells lay from about 1.5 eV under measured ones (SiO₂ and AlN) to about 1 over (Nb₂O₅), so whether a level near an edge is in a real film's gap isn't settled.", "check_against_measurements": "In HSE06, eleven vertical levels in amorphous oxides were 0.9 eV from measured absorption, photoemission and detrapping energies (root mean square), which misses our bar of 0.6, though an absorption also has the attraction that these leave out. The error in a change was 1.2 eV, against 2.1 for predicting none. HSE06's thermodynamic levels in two silicate glasses failed against redox potentials in melts: under 80% of pairs were in order, and changes were worse than predicting none. A melt compensates each charge and these cells don't, and the errors follow the defect's charge, by about 1 eV for each unit.", "definitions": "A level is the Fermi level at which two relaxed charges are equal in energy, whatever barrier lies between them. A vertical level keeps the atoms of its first charge, and has no attraction between electron and hole. Each method's edges are its own highest filled and lowest empty levels of the same cell with nothing added. They can be tail states, and they and the film's own traps can lie on the miscoordinated atoms that a fast quench leaves. U is the level at which a charge gains an electron less that at which it loses one. It is given only at sites where every carrier is on or beside the defect, so its mean needn't be the difference of the mean levels. A carrier counts as spread if under about half of it lies in a sphere of 15 atoms' volume. So small a cell can't hold a shallow, hydrogen-like state. A state with no unpaired electron is spin-restricted. Each method has its own state of each charge, which is the lowest that it found, except that one with a spread carrier has to be 0.7 eV lower to count, and one with a carrier trapped elsewhere 0.5 eV. Charges that weren't tried can be lower, as the film itself can trap further carriers. A bond is any contact within 0.45 Å of the covalent radii's sum that no third atom bridges at over 80°. Formation energies have the Fermi level at the method's own valence edge, and exchange atoms with N₂ molecules and O₂ molecules. They leave out what the glass itself gained, where undoing the defect shows a gain.", "charges_tried": ["+1", "0", "−1"], "sites": 6, "levels": [{"charges": "+1/0", "above_valence_edge_in_hse06_ev": {"mean": 1.6, "standard_deviation": 0.52, "sites": 6}, "below_conduction_edge_in_hse06_ev": {"mean": 0.91, "standard_deviation": 0.57, "sites": 6}, "above_valence_edge_by_site_in_hse06_ev": [2.26, 1.37, 1.5, 0.83, 2.1, 1.51], "above_valence_edge_in_r2scan_ev": {"mean": 0.51, "standard_deviation": 0.48, "sites": 6}}, {"charges": "0/−1", "above_valence_edge_in_hse06_ev": {"mean": 1.76, "standard_deviation": 0.19, "sites": 6}, "below_conduction_edge_in_hse06_ev": {"mean": 0.74, "standard_deviation": 0.22, "sites": 6}, "above_valence_edge_by_site_in_hse06_ev": [1.79, 1.62, 1.47, 1.93, 1.96, 1.79], "above_valence_edge_in_r2scan_ev": {"mean": 0.92, "standard_deviation": 0.21, "sites": 6}}, {"charges": "+1/−1", "above_valence_edge_in_hse06_ev": {"mean": 1.68, "standard_deviation": 0.28, "sites": 6}, "below_conduction_edge_in_hse06_ev": {"mean": 0.82, "standard_deviation": 0.34, "sites": 6}, "above_valence_edge_by_site_in_hse06_ev": [2.02, 1.5, 1.49, 1.38, 2.03, 1.65], "above_valence_edge_in_r2scan_ev": {"mean": 0.71, "standard_deviation": 0.28, "sites": 6}}], "vertical_levels": [{"from_charge": "0", "to_charge": "−1", "above_valence_edge_in_hse06_ev": {"mean": 2.93, "standard_deviation": 0.26, "sites": 6}, "below_conduction_edge_in_hse06_ev": {"mean": -0.43, "standard_deviation": 0.29, "sites": 6}, "above_valence_edge_by_site_in_hse06_ev": [2.9, 2.69, 2.59, 3.23, 3.22, 2.96], "notes_on_hse06": ["At all 6 sites it lies within the conduction band."]}, {"from_charge": "−1", "to_charge": "0", "above_valence_edge_in_hse06_ev": {"mean": 0.55, "standard_deviation": 0.21, "sites": 5}, "below_conduction_edge_in_hse06_ev": {"mean": 1.92, "standard_deviation": 0.25, "sites": 5}, "above_valence_edge_by_site_in_hse06_ev": [0.66, 0.59, 0.38, 0.31, 0.83, null], "notes_on_hse06": ["At 1 of the 6 sites there is no value, as a carrier lay away from the defect, the orbital nearest the gap wasn't the defect's, the changed state wasn't found on it, or a calculation failed. The mean leaves such sites out."]}], "u_by_charge_in_hse06_ev": {"0": {"mean": 0.16, "standard_deviation": 0.53, "sites": 6}}, "states_in_hse06": [{"charge": "+1", "sites_by_where_its_carriers_lie": {"on or beside the defect": 6}, "sites_where_it_is_the_lowest_of_the_charges_tried_somewhere_in_the_gap": 6, "sites_by_unpaired_electrons": {"0": 6}, "sites_with_a_new_bond_between_anions": {"N–O": 6}, "bonds_of_the_added_N": {"Sn": {"mean_number": 2.0, "mean_length_angstrom": 2.13}, "O": {"mean_number": 1.0, "mean_length_angstrom": 1.48}, "Zn": {"mean_number": 0.8, "mean_length_angstrom": 2.04}}, "formation_energy_in_hse06_ev": {"mean": 2.9, "standard_deviation": 0.53, "sites": 6}, "formation_energy_in_r2scan_ev": {"mean": 3.9, "standard_deviation": 0.51, "sites": 6}}, {"charge": "0", "sites_by_where_its_carriers_lie": {"on or beside the defect": 6}, "sites_where_it_is_the_lowest_of_the_charges_tried_somewhere_in_the_gap": 3, "sites_by_unpaired_electrons": {"1": 6}, "sites_by_element_with_most_spin": {"N": 6}, "spin_on_the_added_N_where_the_state_has_unpaired_electrons": {"mean": 0.91, "standard_deviation": 0.02, "sites": 6}, "bonds_of_the_added_N": {"Sn": {"mean_number": 2.3, "mean_length_angstrom": 2.13}, "Zn": {"mean_number": 0.7, "mean_length_angstrom": 1.96}}, "formation_energy_in_hse06_ev": {"mean": 4.5, "standard_deviation": 0.14, "sites": 6}, "formation_energy_in_r2scan_ev": {"mean": 4.4, "standard_deviation": 0.15, "sites": 6}}, {"charge": "−1", "sites_where_it_is_the_lowest_of_the_charges_tried_somewhere_in_the_gap": 6, "sites_by_unpaired_electrons": {"0": 6}, "bonds_of_the_added_N": {"Sn": {"mean_number": 2.3, "mean_length_angstrom": 2.04}, "Zn": {"mean_number": 1.0, "mean_length_angstrom": 1.98}}, "formation_energy_in_hse06_ev": {"mean": 6.26, "standard_deviation": 0.16, "sites": 6}, "formation_energy_in_r2scan_ev": {"mean": 5.32, "standard_deviation": 0.18, "sites": 6}}], "film": {"cells": 6, "atoms_in_a_cell": {"O": 63, "Sn": 21, "Zn": 21}, "atoms_of_all_its_cells_by_number_of_bonds_in_r2scan": {"O": {"2": 3, "3": 251, "4": 124}, "Sn": {"4": 1, "5": 35, "6": 90}, "Zn": {"3": 5, "4": 87, "5": 31, "6": 3}}, "density_in_r2scan_rvv10_g_per_cm3": 6.31, "static_dielectric_constant_in_r2scan": 15.21, "electronic_dielectric_constant_in_r2scan": 4.31, "gap_in_hse06_ev": 2.5, "gap_in_r2scan_ev": 1.29, "cells_found_to_trap_one_hole_stably_with_nothing_added_in_hse06": "6 of 6", "level_of_that_hole_above_valence_edge_in_hse06_ev": {"mean": 0.72, "standard_deviation": 0.16, "sites": 6}, "cells_found_to_trap_one_electron_stably_with_nothing_added_in_hse06": "0 of 6"}, "run_times": ["a batch of r²SCAN relaxations in our DFT code, 76 runs (105 atoms): 14 to 775 s each on 16 vCPUs (AMD EPYC, Intel Xeon).", "a batch of r²SCAN single points in our DFT code, 6 runs (105 atoms): 11 to 14 s each on 16 vCPUs (AMD EPYC).", "a batch of HSE06 relaxations in our DFT code, 33 runs (2 to 105 atoms): 13 to 590 s each on 16 vCPUs (AMD EPYC).", "a batch of HSE06 single points in our DFT code, 12 runs (105 atoms): 33 to 674 s each on 16 vCPUs (AMD EPYC)."]}